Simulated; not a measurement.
{"series": "the O vacancy in a stack of amorphous Al₂O₃ on bixbyite In₂O₃(001), by its depth at interface 2, bixbyite In₂O₃(001) over amorphous Al₂O₃", "what_changes": "its depth, and with it the local bonds and strain, and the potential of any built-in field, which in a glass is an accident of this small cell", "about": "These values are gathered from the members' own records, and the series may have further members that aren't given here. A pair of members is compared in the methods that have both. The methods disagree on it if two put it in opposite orders, each by more than any stated margin, and it's otherwise too close to tell if one is within that margin. Signs are counted likewise. A percentage is null where the mean size is within the margin. Agreement between methods doesn't show that they're right.", "quantities": [{"quantity": "the level +2/+1, in eV over the valence edge of bixbyite In₂O₃", "methods_and_checks": ["Plane-wave PAW DFT, with waves that fade out about a cutoff of 510 eV and end at 561, the one k-point (¼, ¼, ¼) and 0.01 eV of Gaussian smearing. The meta-GGA r²SCAN and the screened hybrid HSE06 each relaxed all the atoms, at a fixed lattice. Each cell is a periodic stack of 200 to 350 atoms or so, and a charge's images are corrected for in a model of layered dielectrics. Each charge has the lowest form that a search found near that site with the charge kept at the defect. Where a level lies outside the stack's gap, one of its charges is only metastable, and may lie several eV over a form that gives its carrier to the bands. A layer's band edges are calculated apart, in the same functional on a k-mesh, and lined up by the potential at its inner atoms. They are the bulk material's, and lack a thin layer's confinement, though a monolayer's are those of the lone sheet. A crystal's have r²SCAN's shift from spin–orbit coupling, which nothing else has, and a glass's lie in the tails of its bands. Against 10 measured levels of dangling bonds at Si and SiC under SiO₂, HSE06 was 0.58 eV off on average (28% of the gap). That failed our check, as it did no better between like cases than predicting no change. On Si its +1/0 levels were on average 0.31 eV too low (28%), and its 0/−1 levels 0.13 eV too high (12%). On SiC those of a C adatom over a second-layer C, which may not be the measured centre, were 2.01 eV too high (62%). Against 46 measured levels of main-group defects in bulk crystals, placed in the middle of such stacks' channels, HSE06 gave a value for 43, and was 0.13 eV off on average (7% of the gap). That missed our marks, but beat predicting no change between like cases. Against 24 measured levels of transition metals placed likewise, HSE06 was 0.18 eV off on average (13% of the gap). That passed our check. Against 9 measured levels in insulators, which are less surely assigned, HSE06 gave a value for 7, and was 0.54 eV off on average (8% of the insulator's calculated gap), mostly too low. That missed our marks, but beat predicting no change between like cases. Against 36 measured valence offsets at insulators, HSE06 was 0.73 eV off on average (36% of their size), mostly too low. That missed our marks, but beat predicting no change between like cases. HSE06's isotropic hyperfine couplings were a median of 22% from 9 measured ones. That missed our marks, but beat predicting no change between like cases. On amorphous Al₂O₃ on bixbyite In₂O₃(001): The disorder of so small a cell leaves a built-in field of about 0.5 V/nm in the film, in HSE06, which shifts its levels with depth. No vacancy was annealed. An ionic glass can close up around an ionised one, so charge +2 may reach lower forms, which would raise its levels. In two bulk cells of amorphous IGZO, anneals gained 0.5 to 0.9 eV, though much of that may have been the glass's own ageing."], "members": [{"member": "5.1 Å into the amorphous Al₂O₃ from interface 2, bixbyite In₂O₃(001) over amorphous Al₂O₃ (at O222, which was bonded to three Al)", "note": "In HSE06 these two charges are never the lowest together. In r²SCAN charge +2 lies 0.87 eV lower, by its relaxation alone, once the defect has moved to a site nearby, which isn't counted here. In HSE06's charge +2 a neighbouring O has moved into the vacant site and left its own, which makes another defect. So a level between such a charge and another joins two different defects.", "HSE06": 4.25, "HISS": 4.9, "TASK": 3.75, "r²SCAN": 3.4}, {"member": "4.1 Å into the amorphous Al₂O₃ from interface 2, bixbyite In₂O₃(001) over amorphous Al₂O₃ (at O229, which was bonded to three Al)", "note": "In HSE06 these two charges are never the lowest together. In r²SCAN charge +2 lies 0.32 eV lower, by its relaxation alone, once the defect has moved to a site nearby, which isn't counted here. A cell of twice the area moves HSE06's energy of charge +2 by +0.34 eV, so the values aren't converged to better than that.", "HSE06": 4.77, "HISS": 5.4, "TASK": 4.44}, {"member": "3.1 Å into the amorphous Al₂O₃ from interface 2, bixbyite In₂O₃(001) over amorphous Al₂O₃ (at O186, which was bonded to three Al)", "note": "In HSE06 these two charges are never the lowest together. In HSE06's charge +2 the atoms that have moved or rebonded reach nearly or right across the cell, so that form may need its own periodic images. ", "HSE06": 4.73, "HISS": 5.49, "TASK": 3.91, "r²SCAN": 3.73}, {"member": "1.9 Å into the amorphous Al₂O₃ from interface 2, bixbyite In₂O₃(001) over amorphous Al₂O₃ (at O111, which was bonded to three Al)", "note": "In HSE06 these two charges are never the lowest together.", "HSE06": 5.08, "HISS": 5.84, "TASK": 4.49}, {"member": "1.1 Å into the amorphous Al₂O₃ from interface 2, bixbyite In₂O₃(001) over amorphous Al₂O₃ (at O167, which was bonded to three Al and one In)", "note": "In HSE06 these two charges are never the lowest together. In r²SCAN charge +2 lies 1.25 eV lower, by its relaxation alone, once the defect has moved to a site nearby, which isn't counted here. A cell of twice the area moves HSE06's energy of charge +2 by +0.21 eV, so the values aren't converged to better than that. In a cell of twice the area, charge +1 didn't stay at the defect or gave no result, so it may be bound only by the small cell.", "HSE06": 4.31, "HISS": 5.17, "TASK": 3.68}, {"member": "0.0 Å into the amorphous Al₂O₃ from interface 2, bixbyite In₂O₃(001) over amorphous Al₂O₃ (at O177, which was bonded to two Al and two In)", "note": "In HSE06 these two charges are never the lowest together. In HSE06's charge 0 every held start rebonded, so that the defect left the site at which it was made, or spread into the glass. A level to a charge that stayed includes that rearrangement, which needn't be undone when the carrier returns. In r²SCAN charge +1 lies 0.65 eV lower, by its relaxation alone, once the defect has moved to a site nearby, which isn't counted here. In charge +2 the atoms ended in different forms in HSE06 and r²SCAN, so part of their difference is one of structure. In HSE06's charge 0 the atoms that have moved or rebonded reach nearly or right across the cell, so that form may need its own periodic images. ", "HSE06": 3.04, "HISS": 3.61, "TASK": 2.45, "r²SCAN": 2.16}, {"member": "0.1 Å into the bixbyite In₂O₃ from interface 2, bixbyite In₂O₃(001) over amorphous Al₂O₃ (at O220, which was bonded to two In and one Al)", "note": "In HSE06 these two charges are never the lowest together.", "HSE06": 3.05, "HISS": 3.65, "TASK": 2.48, "r²SCAN": 2.2}, {"member": "2.5 Å into the bixbyite In₂O₃ from interface 2, bixbyite In₂O₃(001) over amorphous Al₂O₃ (at O94, which was bonded to four In)", "HSE06": 2.74, "HISS": 3.42, "TASK": 2.16, "r²SCAN": 1.89}, {"member": "4.8 Å into the bixbyite In₂O₃ from interface 2, bixbyite In₂O₃(001) over amorphous Al₂O₃ (at O80, which was bonded to four In)", "note": "In a cell of twice the area, charge +2 and +1 relaxed to other bonds, which is part of its change there.", "HSE06": 2.44, "HISS": 3.05, "TASK": 1.92, "r²SCAN": 1.64}, {"member": "7.2 Å into the bixbyite In₂O₃ from interface 2, bixbyite In₂O₃(001) over amorphous Al₂O₃ (at O57, which was bonded to four In)", "HSE06": 2.76, "HISS": 3.47, "TASK": 2.44, "r²SCAN": 1.93}], "agreement": {"margin": 0.05, "HISS against HSE06": {"on_each_member's_sign": {"agree": 10, "disagree": 0}, "on_each_pair's_order": {"agree": 42, "disagree": 0, "too_close_to_tell": 3}, "mean_difference": 0.683, "mean_absolute_difference_as_percent_of_the_mean_size": 18.4, "mean_absolute_difference_in_changes_between_members_as_percent_of_their_mean_size": 9.0}, "TASK against HSE06": {"on_each_member's_sign": {"agree": 10, "disagree": 0}, "on_each_pair's_order": {"agree": 38, "disagree": 1, "too_close_to_tell": 6}, "mean_difference": -0.545, "mean_absolute_difference_as_percent_of_the_mean_size": 14.7, "mean_absolute_difference_in_changes_between_members_as_percent_of_their_mean_size": 13.8}, "r²SCAN against HSE06": {"on_each_member's_sign": {"agree": 7, "disagree": 0}, "on_each_pair's_order": {"agree": 19, "disagree": 0, "too_close_to_tell": 2}, "mean_difference": -0.866, "mean_absolute_difference_as_percent_of_the_mean_size": 26.3, "mean_absolute_difference_in_changes_between_members_as_percent_of_their_mean_size": 6.9}}}, {"quantity": "the level +2/0, in eV over the valence edge of bixbyite In₂O₃", "methods_and_checks": ["Plane-wave PAW DFT, with waves that fade out about a cutoff of 510 eV and end at 561, the one k-point (¼, ¼, ¼) and 0.01 eV of Gaussian smearing. The meta-GGA r²SCAN and the screened hybrid HSE06 each relaxed all the atoms, at a fixed lattice. Each cell is a periodic stack of 200 to 350 atoms or so, and a charge's images are corrected for in a model of layered dielectrics. Each charge has the lowest form that a search found near that site with the charge kept at the defect. Where a level lies outside the stack's gap, one of its charges is only metastable, and may lie several eV over a form that gives its carrier to the bands. A layer's band edges are calculated apart, in the same functional on a k-mesh, and lined up by the potential at its inner atoms. They are the bulk material's, and lack a thin layer's confinement, though a monolayer's are those of the lone sheet. A crystal's have r²SCAN's shift from spin–orbit coupling, which nothing else has, and a glass's lie in the tails of its bands. Against 10 measured levels of dangling bonds at Si and SiC under SiO₂, HSE06 was 0.58 eV off on average (28% of the gap). That failed our check, as it did no better between like cases than predicting no change. On Si its +1/0 levels were on average 0.31 eV too low (28%), and its 0/−1 levels 0.13 eV too high (12%). On SiC those of a C adatom over a second-layer C, which may not be the measured centre, were 2.01 eV too high (62%). Against 46 measured levels of main-group defects in bulk crystals, placed in the middle of such stacks' channels, HSE06 gave a value for 43, and was 0.13 eV off on average (7% of the gap). That missed our marks, but beat predicting no change between like cases. Against 24 measured levels of transition metals placed likewise, HSE06 was 0.18 eV off on average (13% of the gap). That passed our check. Against 9 measured levels in insulators, which are less surely assigned, HSE06 gave a value for 7, and was 0.54 eV off on average (8% of the insulator's calculated gap), mostly too low. That missed our marks, but beat predicting no change between like cases. Against 36 measured valence offsets at insulators, HSE06 was 0.73 eV off on average (36% of their size), mostly too low. That missed our marks, but beat predicting no change between like cases. HSE06's isotropic hyperfine couplings were a median of 22% from 9 measured ones. That missed our marks, but beat predicting no change between like cases. On amorphous Al₂O₃ on bixbyite In₂O₃(001): The disorder of so small a cell leaves a built-in field of about 0.5 V/nm in the film, in HSE06, which shifts its levels with depth. No vacancy was annealed. An ionic glass can close up around an ionised one, so charge +2 may reach lower forms, which would raise its levels. In two bulk cells of amorphous IGZO, anneals gained 0.5 to 0.9 eV, though much of that may have been the glass's own ageing."], "members": [{"member": "5.1 Å into the amorphous Al₂O₃ from interface 2, bixbyite In₂O₃(001) over amorphous Al₂O₃ (at O222, which was bonded to three Al)", "note": "In r²SCAN charge +2 lies 0.87 eV lower, by its relaxation alone, once the defect has moved to a site nearby, which isn't counted here. In HSE06's charge +2 a neighbouring O has moved into the vacant site and left its own, which makes another defect. So a level between such a charge and another joins two different defects.", "HSE06": 3.97, "HISS": 4.67, "TASK": 3.46, "r²SCAN": 3.19}, {"member": "4.1 Å into the amorphous Al₂O₃ from interface 2, bixbyite In₂O₃(001) over amorphous Al₂O₃ (at O229, which was bonded to three Al)", "note": "In r²SCAN charge +2 lies 0.32 eV lower, by its relaxation alone, once the defect has moved to a site nearby, which isn't counted here. A cell of twice the area moves HSE06's energy of charge +2 by +0.34 eV, so the values aren't converged to better than that.", "HSE06": 4.31, "HISS": 4.98, "TASK": 3.89, "r²SCAN": 3.56}, {"member": "3.1 Å into the amorphous Al₂O₃ from interface 2, bixbyite In₂O₃(001) over amorphous Al₂O₃ (at O186, which was bonded to three Al)", "note": "In HSE06's charge +2 the atoms that have moved or rebonded reach nearly or right across the cell, so that form may need its own periodic images. ", "HSE06": 4.03, "HISS": 4.78, "TASK": 3.28, "r²SCAN": 3.13}, {"member": "1.9 Å into the amorphous Al₂O₃ from interface 2, bixbyite In₂O₃(001) over amorphous Al₂O₃ (at O111, which was bonded to three Al)", "HSE06": 4.45, "HISS": 5.22, "TASK": 3.95}, {"member": "1.1 Å into the amorphous Al₂O₃ from interface 2, bixbyite In₂O₃(001) over amorphous Al₂O₃ (at O167, which was bonded to three Al and one In)", "note": "In r²SCAN charge +2 lies 1.25 eV lower, by its relaxation alone, once the defect has moved to a site nearby, which isn't counted here. A cell of twice the area moves HSE06's energy of charge +2 by +0.21 eV, so the values aren't converged to better than that. In a cell of twice the area, charge +1 didn't stay at the defect or gave no result, so it may be bound only by the small cell.", "HSE06": 3.81, "HISS": 4.56, "TASK": 3.25, "r²SCAN": 3.01}, {"member": "0.0 Å into the amorphous Al₂O₃ from interface 2, bixbyite In₂O₃(001) over amorphous Al₂O₃ (at O177, which was bonded to two Al and two In)", "note": "In HSE06's charge 0 every held start rebonded, so that the defect left the site at which it was made, or spread into the glass. A level to a charge that stayed includes that rearrangement, which needn't be undone when the carrier returns. In r²SCAN charge +1 lies 0.65 eV lower, by its relaxation alone, once the defect has moved to a site nearby, which isn't counted here. In charge +2 the atoms ended in different forms in HSE06 and r²SCAN, so part of their difference is one of structure. In HSE06's charge 0 the atoms that have moved or rebonded reach nearly or right across the cell, so that form may need its own periodic images. ", "HSE06": 2.64, "HISS": 3.22, "TASK": 2.06, "r²SCAN": 1.82}, {"member": "0.1 Å into the bixbyite In₂O₃ from interface 2, bixbyite In₂O₃(001) over amorphous Al₂O₃ (at O220, which was bonded to two In and one Al)", "HSE06": 2.78, "HISS": 3.29, "TASK": 2.33, "r²SCAN": 2.07}], "agreement": {"margin": 0.05, "HISS against HSE06": {"on_each_member's_sign": {"agree": 7, "disagree": 0}, "on_each_pair's_order": {"agree": 21, "disagree": 0}, "mean_difference": 0.676, "mean_absolute_difference_as_percent_of_the_mean_size": 18.2, "mean_absolute_difference_in_changes_between_members_as_percent_of_their_mean_size": 13.8}, "TASK against HSE06": {"on_each_member's_sign": {"agree": 7, "disagree": 0}, "on_each_pair's_order": {"agree": 19, "disagree": 1, "too_close_to_tell": 1}, "mean_difference": -0.539, "mean_absolute_difference_as_percent_of_the_mean_size": 14.5, "mean_absolute_difference_in_changes_between_members_as_percent_of_their_mean_size": 15.0}, "r²SCAN against HSE06": {"on_each_member's_sign": {"agree": 6, "disagree": 0}, "on_each_pair's_order": {"agree": 14, "disagree": 1}, "mean_difference": -0.793, "mean_absolute_difference_as_percent_of_the_mean_size": 22.1, "mean_absolute_difference_in_changes_between_members_as_percent_of_their_mean_size": 9.6}}}, {"quantity": "the level +1/0, in eV over the valence edge of bixbyite In₂O₃", "methods_and_checks": ["Plane-wave PAW DFT, with waves that fade out about a cutoff of 510 eV and end at 561, the one k-point (¼, ¼, ¼) and 0.01 eV of Gaussian smearing. The meta-GGA r²SCAN and the screened hybrid HSE06 each relaxed all the atoms, at a fixed lattice. Each cell is a periodic stack of 200 to 350 atoms or so, and a charge's images are corrected for in a model of layered dielectrics. Each charge has the lowest form that a search found near that site with the charge kept at the defect. Where a level lies outside the stack's gap, one of its charges is only metastable, and may lie several eV over a form that gives its carrier to the bands. A layer's band edges are calculated apart, in the same functional on a k-mesh, and lined up by the potential at its inner atoms. They are the bulk material's, and lack a thin layer's confinement, though a monolayer's are those of the lone sheet. A crystal's have r²SCAN's shift from spin–orbit coupling, which nothing else has, and a glass's lie in the tails of its bands. Against 10 measured levels of dangling bonds at Si and SiC under SiO₂, HSE06 was 0.58 eV off on average (28% of the gap). That failed our check, as it did no better between like cases than predicting no change. On Si its +1/0 levels were on average 0.31 eV too low (28%), and its 0/−1 levels 0.13 eV too high (12%). On SiC those of a C adatom over a second-layer C, which may not be the measured centre, were 2.01 eV too high (62%). Against 46 measured levels of main-group defects in bulk crystals, placed in the middle of such stacks' channels, HSE06 gave a value for 43, and was 0.13 eV off on average (7% of the gap). That missed our marks, but beat predicting no change between like cases. Against 24 measured levels of transition metals placed likewise, HSE06 was 0.18 eV off on average (13% of the gap). That passed our check. Against 9 measured levels in insulators, which are less surely assigned, HSE06 gave a value for 7, and was 0.54 eV off on average (8% of the insulator's calculated gap), mostly too low. That missed our marks, but beat predicting no change between like cases. Against 36 measured valence offsets at insulators, HSE06 was 0.73 eV off on average (36% of their size), mostly too low. That missed our marks, but beat predicting no change between like cases. HSE06's isotropic hyperfine couplings were a median of 22% from 9 measured ones. That missed our marks, but beat predicting no change between like cases. On amorphous Al₂O₃ on bixbyite In₂O₃(001): The disorder of so small a cell leaves a built-in field of about 0.5 V/nm in the film, in HSE06, which shifts its levels with depth. No vacancy was annealed. An ionic glass can close up around an ionised one, so charge +2 may reach lower forms, which would raise its levels. In two bulk cells of amorphous IGZO, anneals gained 0.5 to 0.9 eV, though much of that may have been the glass's own ageing."], "members": [{"member": "5.1 Å into the amorphous Al₂O₃ from interface 2, bixbyite In₂O₃(001) over amorphous Al₂O₃ (at O222, which was bonded to three Al)", "note": "In HSE06 these two charges are never the lowest together. In r²SCAN charge +2 lies 0.87 eV lower, by its relaxation alone, once the defect has moved to a site nearby, which isn't counted here. In HSE06's charge +2 a neighbouring O has moved into the vacant site and left its own, which makes another defect. So a level between such a charge and another joins two different defects.", "HSE06": 3.69, "HISS": 4.44, "TASK": 3.16, "r²SCAN": 2.98}, {"member": "4.1 Å into the amorphous Al₂O₃ from interface 2, bixbyite In₂O₃(001) over amorphous Al₂O₃ (at O229, which was bonded to three Al)", "note": "In HSE06 these two charges are never the lowest together. In r²SCAN charge +2 lies 0.32 eV lower, by its relaxation alone, once the defect has moved to a site nearby, which isn't counted here. A cell of twice the area moves HSE06's energy of charge +2 by +0.34 eV, so the values aren't converged to better than that.", "HSE06": 3.84, "HISS": 4.55, "TASK": 3.33}, {"member": "3.1 Å into the amorphous Al₂O₃ from interface 2, bixbyite In₂O₃(001) over amorphous Al₂O₃ (at O186, which was bonded to three Al)", "note": "In HSE06 these two charges are never the lowest together. In HSE06's charge +2 the atoms that have moved or rebonded reach nearly or right across the cell, so that form may need its own periodic images. ", "HSE06": 3.33, "HISS": 4.06, "TASK": 2.66, "r²SCAN": 2.54}, {"member": "1.9 Å into the amorphous Al₂O₃ from interface 2, bixbyite In₂O₃(001) over amorphous Al₂O₃ (at O111, which was bonded to three Al)", "note": "In HSE06 these two charges are never the lowest together.", "HSE06": 3.82, "HISS": 4.59, "TASK": 3.4}, {"member": "1.1 Å into the amorphous Al₂O₃ from interface 2, bixbyite In₂O₃(001) over amorphous Al₂O₃ (at O167, which was bonded to three Al and one In)", "note": "In HSE06 these two charges are never the lowest together. In r²SCAN charge +2 lies 1.25 eV lower, by its relaxation alone, once the defect has moved to a site nearby, which isn't counted here. A cell of twice the area moves HSE06's energy of charge +2 by +0.21 eV, so the values aren't converged to better than that. In a cell of twice the area, charge +1 didn't stay at the defect or gave no result, so it may be bound only by the small cell.", "HSE06": 3.3, "HISS": 3.96, "TASK": 2.82}, {"member": "0.0 Å into the amorphous Al₂O₃ from interface 2, bixbyite In₂O₃(001) over amorphous Al₂O₃ (at O177, which was bonded to two Al and two In)", "note": "In HSE06 these two charges are never the lowest together. In HSE06's charge 0 every held start rebonded, so that the defect left the site at which it was made, or spread into the glass. A level to a charge that stayed includes that rearrangement, which needn't be undone when the carrier returns. In r²SCAN charge +1 lies 0.65 eV lower, by its relaxation alone, once the defect has moved to a site nearby, which isn't counted here. In charge +2 the atoms ended in different forms in HSE06 and r²SCAN, so part of their difference is one of structure. In HSE06's charge 0 the atoms that have moved or rebonded reach nearly or right across the cell, so that form may need its own periodic images. ", "HSE06": 2.24, "HISS": 2.84, "TASK": 1.67, "r²SCAN": 1.48}, {"member": "0.1 Å into the bixbyite In₂O₃ from interface 2, bixbyite In₂O₃(001) over amorphous Al₂O₃ (at O220, which was bonded to two In and one Al)", "note": "In HSE06 these two charges are never the lowest together.", "HSE06": 2.51, "HISS": 2.93, "TASK": 2.18, "r²SCAN": 1.94}, {"member": "2.5 Å into the bixbyite In₂O₃ from interface 2, bixbyite In₂O₃(001) over amorphous Al₂O₃ (at O94, which was bonded to four In)", "HSE06": 2.8, "HISS": 3.45, "TASK": 2.24, "r²SCAN": 2.03}, {"member": "4.8 Å into the bixbyite In₂O₃ from interface 2, bixbyite In₂O₃(001) over amorphous Al₂O₃ (at O80, which was bonded to four In)", "note": "In a cell of twice the area, charge +2 and +1 relaxed to other bonds, which is part of its change there.", "HSE06": 2.47, "HISS": 3.09, "TASK": 1.98, "r²SCAN": 1.79}, {"member": "7.2 Å into the bixbyite In₂O₃ from interface 2, bixbyite In₂O₃(001) over amorphous Al₂O₃ (at O57, which was bonded to four In)", "HSE06": 2.79, "HISS": 3.47, "TASK": 2.38, "r²SCAN": 2.07}], "agreement": {"margin": 0.05, "HISS against HSE06": {"on_each_member's_sign": {"agree": 10, "disagree": 0}, "on_each_pair's_order": {"agree": 41, "disagree": 0, "too_close_to_tell": 4}, "mean_difference": 0.659, "mean_absolute_difference_as_percent_of_the_mean_size": 21.4, "mean_absolute_difference_in_changes_between_members_as_percent_of_their_mean_size": 15.5}, "TASK against HSE06": {"on_each_member's_sign": {"agree": 10, "disagree": 0}, "on_each_pair's_order": {"agree": 41, "disagree": 0, "too_close_to_tell": 4}, "mean_difference": -0.497, "mean_absolute_difference_as_percent_of_the_mean_size": 16.1, "mean_absolute_difference_in_changes_between_members_as_percent_of_their_mean_size": 15.8}, "r²SCAN against HSE06": {"on_each_member's_sign": {"agree": 7, "disagree": 0}, "on_each_pair's_order": {"agree": 19, "disagree": 0, "too_close_to_tell": 2}, "mean_difference": -0.714, "mean_absolute_difference_as_percent_of_the_mean_size": 25.2, "mean_absolute_difference_in_changes_between_members_as_percent_of_their_mean_size": 14.0}}}, {"quantity": "the formation energy of charge +2, in eV, with atoms exchanged with their elements and the Fermi level at the valence edge of bixbyite In₂O₃"}, {"quantity": "the formation energy of charge +1, in eV, with atoms exchanged with their elements and the Fermi level at the valence edge of bixbyite In₂O₃"}, {"quantity": "the formation energy of charge 0, in eV, with atoms exchanged with their elements"}]}